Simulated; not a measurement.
{"pair": "Ca–Sb", "atomic_numbers": [20, 51], "series": ["Short-range repulsion between Ca and another atom", "Short-range repulsion between Sb and another atom"], "about": "The energy of two neutral atoms as they're pushed together, over that of the separate atoms in the same method. It sets how an ion scatters and slows in plasma etching, sputtering and implantation. Each value is that of the lowest electronic state found with the nuclei at rest. A real collision can be too fast to stay in that state, and can eject electrons, and in a solid the neighbours change the last few eV.", "method": "All-electron calculations in PySCF, spin-unrestricted, with scalar relativity (spin-free X2C), Gaussian nuclei, density fitting and no spin–orbit coupling. The basis is Dyall's uncontracted all-electron triple-zeta one, to which we added even-tempered diffuse functions, and d and f functions in its gaps. It has no counterpoise correction. Of the functionals, r²SCAN is the main one, and only ωB97M-V has a term for dispersion.", "search": "At each distance r²SCAN searched the spins and the numbers of filled σ, π, δ and φ orbitals, in the like double-zeta basis, with real orbitals and the symmetry C2v. It moved one electron at a time, tried the neighbouring distances' configurations and orbitals, and tried opposite spins on the two atoms. The other methods ranked up to twelve of its configurations within 2 eV of its lowest, in that basis. Its own lowest few and each of theirs were then run in the triple-zeta basis, where each method gives its lowest. They all start from r²SCAN's orbitals, so they can miss a state that it puts higher or lacks, as where Hartree–Fock would part the two spins further, or slide into another of the same symmetry. No solution's stability was tested, so one may be a saddle point, and too high. For each free atom, up to eight within 2 eV were run in every method. A d-block atom was also run from every high-spin filling of its s and d orbitals, and of their hybrids. Under about 100 eV, Hartree–Fock then made a like search of its own for the pair, and gives the lower of its two results. MP2 and CCSD(T) weren't run on that search's states.", "correlated_methods": "CCSD(T) is unrestricted MP2 in the triple-zeta basis, plus the difference between CCSD(T) and MP2 in the double-zeta one, without its highest empty orbitals. For the pair it's the lowest over the configurations that are lowest in r²SCAN, ωB97M-V or MP2. A run with an amplitude over 0.6 has broken down, and isn't counted, for the pair or for an atom. CCSD(T) also needs the same Hartree–Fock determinant in both bases. So under 100 eV it isn't given where a jump in the difference between their MP2 correlation energies suggests otherwise, as at about 0.2% of points. MP2 and CCSD(T) correlate the outer 33 of the 71 electrons, and are given only at distances where a gap still lies between those and the rest. In MP2 tests of four heavy pairs that freeze shallow shells, that raised the repulsion by up to 4% at 20 to 110 eV, and by up to 16% at a few eV.", "formulas": "ZBL, Kr–C and Molière aren't calculations of this pair. They're the general screened Coulomb formulas that simulators of sputtering and implantation use, with the last two on Firsov's screening length, as in SDTrimSP's manual (Mutzke et al., report IPP 2019-02).", "numerical_checks": "A sample of 89 pairs was searched again, about twice as widely. Atoms with open d shells are the hardest to search, and there is one such atom in 39 of those pairs, and two in 14. Of the sample's 1845 distances, the second search was over 0.05 eV lower at 5 (at worst by 0.08 eV, for Mg–La at 2.2 Å, or 4% of its energy of 2.11 eV), and the first at 4 (at worst by 0.12 eV, for Br–Zr at 2 Å, or 7.1% of its energy of -1.67 eV). At 24 test geometries of 12 pairs, a much finer grid, exact integrals on the same density, and dropping fewer nearly dependent functions each moved r²SCAN's repulsion by at most 0.004 eV, and at most 0.7%.", "lab_check": "This sort of pair hasn't been checked against measurements, which we have only for pairs of noble gases. Pairs of noble gases missed our check against 26 curves of 14 pairs, which were fitted to the scattering of fast beams between 1954 and 1974, and mostly come from one review (Leonas, Sov. Phys. Usp. 15, 266 (1973)). At the middles of those curves, from 0.4 to 78 eV, r²SCAN's closest approach is off by a mean 5.4% (the mark was 5%, the signed mean is +3.7% and the worst 13%), CCSD(T)'s by 5.4% and the ZBL formula's by 9.7%. In its changes between pairs, of a mean 0.61 Å, r²SCAN is off by 21% (the mark was a third), with the right sign in 219 of the 222 over 0.1 Å.", "doubts": ["Some of these results are doubtful; see the notes after them."], "free_atoms_in_r²SCAN": {"Ca": {"spin": 0, "highest_filled_level_eV": -3.83}, "Sb": {"spin": 3, "highest_filled_level_eV": -5.83}}, "energies_eV": [{"distance_Å": 0.25, "r²SCAN": 10499.3, "LDA": 10473.4, "PBE0": 10495.0, "ωB97M-V": 10501.2, "Hartree–Fock": 10517.8, "MP2": 10510.2, "CCSD(T)": 10511.2, "ZBL": 10514.8, "Kr–C": 10219.3, "Molière": 10258.9}, {"distance_Å": 0.3, "r²SCAN": 6884.4, "LDA": 6863.6, "PBE0": 6880.6, "ωB97M-V": 6885.5, "Hartree–Fock": 6898.8, "MP2": 6891.7, "CCSD(T)": 6892.8, "ZBL": 6805.7, "Kr–C": 6648.3, "Molière": 6921.4}, {"distance_Å": 0.35, "r²SCAN": 4642.4, "LDA": 4625.7, "PBE0": 4639.9, "ωB97M-V": 4643.9, "Hartree–Fock": 4654.6, "MP2": 4648.0, "CCSD(T)": 4649.2, "ZBL": 4598.8, "Kr–C": 4504.8, "Molière": 4886.2}, {"distance_Å": 0.4, "r²SCAN": 3261.2, "LDA": 3246.8, "PBE0": 3259.5, "ωB97M-V": 3263.1, "Hartree–Fock": 3273.3, "MP2": 3266.7, "CCSD(T)": 3267.9, "ZBL": 3213.9, "Kr–C": 3149.1, "Molière": 3560.9}, {"distance_Å": 0.45, "r²SCAN": 2370.2, "LDA": 2357.0, "PBE0": 2368.9, "ωB97M-V": 2372.0, "Hartree–Fock": 2382.5, "MP2": 2376.0, "CCSD(T)": 2376.9, "ZBL": 2307.5, "Kr–C": 2257.1, "Molière": 2655.0}, {"distance_Å": 0.5, "r²SCAN": 1774.9, "LDA": 1763.5, "PBE0": 1774.1, "ωB97M-V": 1777.0, "Hartree–Fock": 1787.3, "MP2": 1780.5, "CCSD(T)": 1781.7, "ZBL": 1693.8, "Kr–C": 1651.7, "Molière": 2013.2}, {"distance_Å": 0.6, "r²SCAN": 1026.7, "LDA": 1017.7, "PBE0": 1026.0, "ωB97M-V": 1028.5, "Hartree–Fock": 1036.8, "MP2": 1030.7, "CCSD(T)": 1031.6, "ZBL": 961.3, "Kr–C": 930.0, "Molière": 1199.5}, {"distance_Å": 0.7, "r²SCAN": 604.9, "LDA": 598.4, "PBE0": 604.6, "ωB97M-V": 606.6, "Hartree–Fock": 613.3, "MP2": 607.9, "CCSD(T)": 608.7, "ZBL": 574.8, "Kr–C": 551.7, "Molière": 738.4}, {"distance_Å": 0.8, "r²SCAN": 378.7, "LDA": 373.7, "PBE0": 378.6, "ωB97M-V": 380.2, "Hartree–Fock": 385.8, "MP2": 380.8, "CCSD(T)": 381.5, "ZBL": 357.3, "Kr–C": 340.2, "Molière": 464.8}, {"distance_Å": 0.9, "r²SCAN": 249.5, "LDA": 245.4, "PBE0": 249.5, "ωB97M-V": 250.9, "Hartree–Fock": 256.3, "MP2": 251.3, "CCSD(T)": 252.0, "ZBL": 228.9, "Kr–C": 216.1, "Molière": 297.4}, {"distance_Å": 1.0, "r²SCAN": 170.0, "LDA": 166.4, "PBE0": 170.1, "ωB97M-V": 171.1, "Hartree–Fock": 176.3, "MP2": 171.3, "CCSD(T)": 172.1, "ZBL": 150.3, "Kr–C": 140.3, "Molière": 192.7}, {"distance_Å": 1.1, "r²SCAN": 116.8, "LDA": 113.6, "PBE0": 117.0, "ωB97M-V": 117.9, "Hartree–Fock": 123.0, "MP2": 118.0, "CCSD(T)": 118.9, "ZBL": 100.8, "Kr–C": 92.67, "Molière": 126.1}, {"distance_Å": 1.2, "r²SCAN": 80.16, "LDA": 77.45, "PBE0": 80.44, "ωB97M-V": 81.26, "Hartree–Fock": 86.07, "MP2": 81.44, "CCSD(T)": 82.21, "ZBL": 68.87, "Kr–C": 62.01, "Molière": 83.26}, {"distance_Å": 1.3, "r²SCAN": 54.96, "LDA": 52.38, "PBE0": 55.2, "ωB97M-V": 55.89, "Hartree–Fock": 60.1, "MP2": 55.78, "CCSD(T)": 56.55, "ZBL": 47.85, "Kr–C": 41.92, "Molière": 55.34}, {"distance_Å": 1.4, "r²SCAN": 37.24, "LDA": 35.03, "PBE0": 37.54, "ωB97M-V": 38.12, "Hartree–Fock": 41.91, "MP2": 38.1, "CCSD(T)": 38.75, "ZBL": 33.77, "Kr–C": 28.58, "Molière": 37.0}, {"distance_Å": 1.5, "r²SCAN": 25.32, "LDA": 23.41, "PBE0": 25.65, "ωB97M-V": 26.15, "Hartree–Fock": 29.57, "MP2": 26.21, "CCSD(T)": 26.75, "ZBL": 24.17, "Kr–C": 19.61, "Molière": 24.87}, {"distance_Å": 1.6, "r²SCAN": 17.28, "LDA": 15.62, "PBE0": 17.63, "ωB97M-V": 18.08, "Hartree–Fock": 21.18, "MP2": 18.2, "CCSD(T)": 18.64, "ZBL": 17.52, "Kr–C": 13.53, "Molière": 16.79}, {"distance_Å": 1.8, "r²SCAN": 7.872, "LDA": 6.605, "PBE0": 8.268, "ωB97M-V": 8.675, "Hartree–Fock": 11.37, "MP2": 8.91, "CCSD(T)": 9.227, "ZBL": 9.539, "Kr–C": 6.528, "Molière": 7.738}, {"distance_Å": 2.0, "r²SCAN": 3.093, "LDA": 2.095, "PBE0": 3.493, "ωB97M-V": 3.856, "Hartree–Fock": 6.327, "MP2": 4.163, "CCSD(T)": 4.412, "ZBL": 5.401, "Kr–C": 3.193, "Molière": 3.611}, {"distance_Å": 2.2, "r²SCAN": 0.707, "LDA": -0.092, "PBE0": 1.095, "ωB97M-V": 1.413, "Hartree–Fock": 3.57, "MP2": 1.823, "CCSD(T)": 1.945, "ZBL": 3.155, "Kr–C": 1.579, "Molière": 1.702}, {"distance_Å": 2.4, "r²SCAN": -0.534, "LDA": -1.249, "PBE0": -0.242, "ωB97M-V": 0.082, "Hartree–Fock": 1.764, "MP2": 0.344, "CCSD(T)": 0.355, "ZBL": 1.89, "Kr–C": 0.787, "Molière": 0.809}, {"distance_Å": 2.6, "r²SCAN": -1.217, "LDA": -1.815, "PBE0": -0.921, "ωB97M-V": -0.593, "Hartree–Fock": 0.514, "MP2": -0.049, "CCSD(T)": -0.213, "ZBL": 1.154, "Kr–C": 0.395, "Molière": 0.387}], "closest_approach": {"about": "The turning point of a head-on collision with that energy in the centre-of-mass frame, by interpolating each method's energies.", "values": [{"energy_eV": 1, "distance_Å": {"r²SCAN": 2.167, "LDA": 2.084, "PBE0": 2.211, "ωB97M-V": 2.25, "Hartree–Fock": 2.504, "MP2": 2.287, "CCSD(T)": 2.299, "ZBL": 2.659, "Kr–C": 2.331, "Molière": 2.343}, "formulas'_errors_in_%_of_r²SCAN's_distance": {"ZBL": 22.7, "Kr–C": 7.6, "Molière": 8.1}, "of_the_methods_but_Hartree–Fock": {"spread_in_%_of_r²SCAN's_distance": 9.9, "against_ZBL": "all stop the atoms closer together"}}, {"energy_eV": 3, "distance_Å": {"r²SCAN": 2.006, "LDA": 1.946, "PBE0": 2.032, "ωB97M-V": 2.057, "Hartree–Fock": 2.255, "MP2": 2.087, "CCSD(T)": 2.103, "ZBL": 2.219, "Kr–C": 2.018, "Molière": 2.049}, "formulas'_errors_in_%_of_r²SCAN's_distance": {"ZBL": 10.6, "Kr–C": 0.6, "Molière": 2.2}, "of_the_methods_but_Hartree–Fock": {"spread_in_%_of_r²SCAN's_distance": 7.8, "against_ZBL": "all stop the atoms closer together"}}, {"energy_eV": 10, "distance_Å": {"r²SCAN": 1.741, "LDA": 1.707, "PBE0": 1.751, "ωB97M-V": 1.762, "Hartree–Fock": 1.843, "MP2": 1.768, "CCSD(T)": 1.777, "ZBL": 1.784, "Kr–C": 1.682, "Molière": 1.733}, "formulas'_errors_in_%_of_r²SCAN's_distance": {"ZBL": 2.5, "Kr–C": -3.4, "Molière": -0.4}, "of_the_methods_but_Hartree–Fock": {"spread_in_%_of_r²SCAN's_distance": 4.0, "against_ZBL": "all stop the atoms closer together"}}, {"energy_eV": 30, "distance_Å": {"r²SCAN": 1.456, "LDA": 1.439, "PBE0": 1.459, "ωB97M-V": 1.463, "Hartree–Fock": 1.496, "MP2": 1.464, "CCSD(T)": 1.469, "ZBL": 1.435, "Kr–C": 1.387, "Molière": 1.453}, "formulas'_errors_in_%_of_r²SCAN's_distance": {"ZBL": -1.4, "Kr–C": -4.7, "Molière": -0.2}, "of_the_methods_but_Hartree–Fock": {"spread_in_%_of_r²SCAN's_distance": 2.1, "against_ZBL": "all stop the atoms farther apart"}}, {"energy_eV": 100, "distance_Å": {"r²SCAN": 1.141, "LDA": 1.133, "PBE0": 1.142, "ωB97M-V": 1.144, "Hartree–Fock": 1.158, "MP2": 1.145, "CCSD(T)": 1.147, "ZBL": 1.102, "Kr–C": 1.081, "Molière": 1.156}, "formulas'_errors_in_%_of_r²SCAN's_distance": {"ZBL": -3.4, "Kr–C": -5.2, "Molière": 1.3}, "of_the_methods_but_Hartree–Fock": {"spread_in_%_of_r²SCAN's_distance": 1.2, "against_ZBL": "all stop the atoms farther apart"}}, {"energy_eV": 300, "distance_Å": {"r²SCAN": 0.855, "LDA": 0.851, "PBE0": 0.855, "ωB97M-V": 0.856, "Hartree–Fock": 0.86, "MP2": 0.856, "CCSD(T)": 0.857, "ZBL": 0.839, "Kr–C": 0.827, "Molière": 0.898}, "formulas'_errors_in_%_of_r²SCAN's_distance": {"ZBL": -1.9, "Kr–C": -3.2, "Molière": 5.1}, "of_the_methods_but_Hartree–Fock": {"spread_in_%_of_r²SCAN's_distance": 0.7, "against_ZBL": "all stop the atoms farther apart"}}, {"energy_eV": 1000, "distance_Å": {"r²SCAN": 0.605, "LDA": 0.603, "PBE0": 0.605, "ωB97M-V": 0.605, "Hartree–Fock": 0.607, "MP2": 0.606, "CCSD(T)": 0.606, "ZBL": 0.593, "Kr–C": 0.587, "Molière": 0.637}, "formulas'_errors_in_%_of_r²SCAN's_distance": {"ZBL": -2.0, "Kr–C": -3.0, "Molière": 5.3}, "of_the_methods_but_Hartree–Fock": {"spread_in_%_of_r²SCAN's_distance": 0.4, "against_ZBL": "all stop the atoms farther apart"}}, {"energy_eV": 3000, "distance_Å": {"r²SCAN": 0.4126, "LDA": 0.4119, "PBE0": 0.4125, "ωB97M-V": 0.4127, "Hartree–Fock": 0.4132, "MP2": 0.4129, "CCSD(T)": 0.413, "ZBL": 0.4101, "Kr–C": 0.4071, "Molière": 0.4288}, "formulas'_errors_in_%_of_r²SCAN's_distance": {"ZBL": -0.6, "Kr–C": -1.3, "Molière": 3.9}, "of_the_methods_but_Hartree–Fock": {"spread_in_%_of_r²SCAN's_distance": 0.3, "against_ZBL": "all stop the atoms farther apart"}}]}, "momentum_transfer_cross_section": {"about": "The classical scattering integral of 1 − cos θ over the impact area, at that energy in the centre-of-mass frame, by our own quadrature. A calculated curve counts only where it's positive, so the pair's attraction is left out. The nuclear stopping is the energy that the moving atom loses to one at rest, integrated over the impact area, and so is that area times half its loss in a head-on collision. It's for the elements' mean masses, and leaves out electronic stopping.", "values": [{"energy_eV": 100, "area_Å²": {"r²SCAN": 4.81, "LDA": 4.74, "PBE0": 4.82, "ωB97M-V": 4.84, "MP2": 4.83, "CCSD(T)": 4.86, "ZBL": 4.48, "Kr–C": 4.29, "Molière": 4.83}, "formulas'_errors_in_%_of_r²SCAN's_area": {"ZBL": -7.0, "Kr–C": -10.9, "Molière": 0.3}, "nuclear_stopping": {"Ca on Sb": {"energy_in_the_laboratory_eV": 133, "eV_Å²": {"r²SCAN": 238.0, "ZBL": 222.0}}, "Sb on Ca": {"energy_in_the_laboratory_eV": 404, "eV_Å²": {"r²SCAN": 724.0, "ZBL": 674.0}}}}, {"energy_eV": 300, "area_Å²": {"r²SCAN": 2.84, "LDA": 2.81, "PBE0": 2.84, "ωB97M-V": 2.85, "MP2": 2.85, "CCSD(T)": 2.85, "ZBL": 2.67, "Kr–C": 2.59, "Molière": 3.02}, "formulas'_errors_in_%_of_r²SCAN's_area": {"ZBL": -6.1, "Kr–C": -8.7, "Molière": 6.5}, "nuclear_stopping": {"Ca on Sb": {"energy_in_the_laboratory_eV": 399, "eV_Å²": {"r²SCAN": 422.0, "ZBL": 396.0}}, "Sb on Ca": {"energy_in_the_laboratory_eV": 1211, "eV_Å²": {"r²SCAN": 1280.0, "ZBL": 1200.0}}}}, {"energy_eV": 1000, "area_Å²": {"r²SCAN": 1.44, "LDA": 1.43, "PBE0": 1.44, "ωB97M-V": 1.44, "MP2": 1.44, "CCSD(T)": 1.44, "ZBL": 1.39, "Kr–C": 1.36, "Molière": 1.61}, "formulas'_errors_in_%_of_r²SCAN's_area": {"ZBL": -3.5, "Kr–C": -5.6, "Molière": 12.1}, "nuclear_stopping": {"Ca on Sb": {"energy_in_the_laboratory_eV": 1329, "eV_Å²": {"r²SCAN": 712.0, "ZBL": 687.0}}, "Sb on Ca": {"energy_in_the_laboratory_eV": 4038, "eV_Å²": {"r²SCAN": 2160.0, "ZBL": 2090.0}}}}, {"energy_eV": 3000, "area_Å²": {"r²SCAN": 0.715, "LDA": 0.712, "PBE0": 0.715, "ωB97M-V": 0.716, "MP2": 0.717, "CCSD(T)": 0.717, "ZBL": 0.696, "Kr–C": 0.685, "Molière": 0.787}, "formulas'_errors_in_%_of_r²SCAN's_area": {"ZBL": -2.7, "Kr–C": -4.3, "Molière": 10.0}, "nuclear_stopping": {"Ca on Sb": {"energy_in_the_laboratory_eV": 3987, "eV_Å²": {"r²SCAN": 1060.0, "ZBL": 1030.0}}, "Sb on Ca": {"energy_in_the_laboratory_eV": 12114, "eV_Å²": {"r²SCAN": 3230.0, "ZBL": 3140.0}}}}]}, "electronic_states": {"about": "In r²SCAN. The screening is the energy as a share of the bare nuclei's repulsion. The spin is the excess of electrons with one spin over those with the other, or 2S. Where S² is well over S(S + 1), the determinant mixes several spin states, and its spin needn't be the true ground state's. Other methods' spins are given where their lowest configuration's differs. A dipole is positive if the second atom's end is. The next configuration's energy is over the lowest's, and is given only where one that was run lies within 1 eV. It has to differ in its numbers of σ, π, δ or φ electrons, or of doubly filled orbitals.", "values": [{"distance_Å": 0.25, "screening": 0.179, "electrons": "28 σ, 29 π, 12 δ, 2 φ", "spin": 1, "S²": 1.43, "highest_filled_level_eV": -2.32, "dipole_D": 1.04, "spin_in_other_methods": {"PBE0": 3, "Hartree–Fock": 3, "MP2": 3, "CCSD(T)": 3}, "next_configuration_eV": 0.53, "starts_tried": 20}, {"distance_Å": 0.3, "screening": 0.141, "electrons": "30 σ, 29 π, 12 δ", "spin": 1, "S²": 0.76, "highest_filled_level_eV": -3.76, "dipole_D": 2.76, "spin_in_other_methods": {"Hartree–Fock": 3}, "next_configuration_eV": 0.0, "starts_tried": 21}, {"distance_Å": 0.35, "screening": 0.111, "electrons": "29 σ, 30 π, 12 δ", "spin": 3, "S²": 3.75, "highest_filled_level_eV": -4.09, "dipole_D": 1.69, "starts_tried": 16}, {"distance_Å": 0.4, "screening": 0.0888, "electrons": "29 σ, 30 π, 12 δ", "spin": 3, "S²": 3.76, "highest_filled_level_eV": -3.64, "dipole_D": 2.02, "spin_in_other_methods": {"LDA": 1}, "next_configuration_eV": 0.21, "starts_tried": 15}, {"distance_Å": 0.45, "screening": 0.0726, "electrons": "28 σ, 31 π, 12 δ", "spin": 1, "S²": 0.76, "highest_filled_level_eV": -3.27, "dipole_D": -3.61, "spin_in_other_methods": {"Hartree–Fock": 3}, "next_configuration_eV": 0.27, "starts_tried": 16}, {"distance_Å": 0.5, "screening": 0.0604, "electrons": "29 σ, 30 π, 12 δ", "spin": 3, "S²": 3.76, "highest_filled_level_eV": -3.15, "dipole_D": -4.79, "next_configuration_eV": 0.43, "starts_tried": 19}, {"distance_Å": 0.6, "screening": 0.0419, "electrons": "30 σ, 30 π, 11 δ", "spin": 3, "S²": 3.76, "highest_filled_level_eV": -3.71, "dipole_D": -3.37, "spin_in_other_methods": {"LDA": 1}, "next_configuration_eV": 0.34, "starts_tried": 22}, {"distance_Å": 0.7, "screening": 0.0288, "electrons": "30 σ, 30 π, 11 δ", "spin": 3, "S²": 3.76, "highest_filled_level_eV": -3.13, "dipole_D": -1.75, "starts_tried": 29}, {"distance_Å": 0.8, "screening": 0.0206, "electrons": "30 σ, 31 π, 10 δ", "spin": 3, "S²": 3.76, "highest_filled_level_eV": -3.52, "dipole_D": -2.69, "next_configuration_eV": 0.38, "starts_tried": 20}, {"distance_Å": 0.9, "screening": 0.0153, "electrons": "30 σ, 31 π, 10 δ", "spin": 3, "S²": 3.76, "highest_filled_level_eV": -3.77, "dipole_D": -3.1, "next_configuration_eV": 0.81, "starts_tried": 17}, {"distance_Å": 1.0, "screening": 0.0116, "electrons": "30 σ, 32 π, 9 δ", "spin": 1, "S²": 0.75, "highest_filled_level_eV": -4.43, "dipole_D": -5.52, "next_configuration_eV": 0.23, "starts_tried": 17}, {"distance_Å": 1.1, "screening": 0.00874, "electrons": "30 σ, 32 π, 9 δ", "spin": 1, "S²": 0.75, "highest_filled_level_eV": -4.06, "dipole_D": -5.83, "starts_tried": 14}, {"distance_Å": 1.2, "screening": 0.00655, "electrons": "30 σ, 32 π, 9 δ", "spin": 1, "S²": 0.75, "highest_filled_level_eV": -3.09, "dipole_D": -5.77, "next_configuration_eV": 0.89, "starts_tried": 14}, {"distance_Å": 1.3, "screening": 0.00486, "electrons": "31 σ, 32 π, 8 δ", "spin": 1, "S²": 0.75, "highest_filled_level_eV": -3.52, "dipole_D": -2.07, "next_configuration_eV": 0.05, "starts_tried": 17}, {"distance_Å": 1.4, "screening": 0.00355, "electrons": "31 σ, 32 π, 8 δ", "spin": 1, "S²": 0.75, "highest_filled_level_eV": -3.51, "dipole_D": -2.21, "next_configuration_eV": 0.72, "starts_tried": 14}, {"distance_Å": 1.5, "screening": 0.00259, "electrons": "31 σ, 32 π, 8 δ", "spin": 1, "S²": 0.75, "highest_filled_level_eV": -3.52, "dipole_D": -2.14, "starts_tried": 13}, {"distance_Å": 1.6, "screening": 0.00188, "electrons": "31 σ, 32 π, 8 δ", "spin": 1, "S²": 0.75, "highest_filled_level_eV": -3.55, "dipole_D": -2.03, "starts_tried": 12}, {"distance_Å": 1.8, "screening": 0.000965, "electrons": "31 σ, 32 π, 8 δ", "spin": 1, "S²": 0.75, "highest_filled_level_eV": -3.7, "dipole_D": -3.37, "starts_tried": 14}, {"distance_Å": 2.0, "screening": 0.000421, "electrons": "31 σ, 32 π, 8 δ", "spin": 1, "S²": 0.76, "highest_filled_level_eV": -4.03, "dipole_D": -5.79, "starts_tried": 14}, {"distance_Å": 2.2, "screening": 0.000106, "electrons": "31 σ, 32 π, 8 δ", "spin": 1, "S²": 0.76, "highest_filled_level_eV": -3.83, "dipole_D": -7.63, "next_configuration_eV": 0.35, "starts_tried": 18}, {"distance_Å": 2.4, "screening": -8.73e-05, "electrons": "32 σ, 31 π, 8 δ", "spin": 1, "S²": 0.84, "highest_filled_level_eV": -3.94, "dipole_D": -6.58, "next_configuration_eV": 0.2, "starts_tried": 19}, {"distance_Å": 2.6, "screening": -0.000215, "electrons": "32 σ, 31 π, 8 δ", "spin": 1, "S²": 0.88, "highest_filled_level_eV": -3.71, "dipole_D": -7.14, "next_configuration_eV": 0.59, "starts_tried": 14}]}, "convergence_with_the_basis": [{"distance_Å": 0.4, "r²SCAN_eV": {"double_zeta": 3297.4, "triple_zeta": 3261.2, "quadruple_zeta": 3254.9}, "triple_over_quadruple_in_%": 0.2}, {"distance_Å": 0.9, "r²SCAN_eV": {"double_zeta": 257.0, "triple_zeta": 249.5, "quadruple_zeta": 248.8}, "triple_over_quadruple_in_%": 0.3}, {"distance_Å": 1.5, "r²SCAN_eV": {"double_zeta": 25.9, "triple_zeta": 25.32, "quadruple_zeta": 25.2}, "triple_over_quadruple_in_%": 0.5}, {"distance_Å": 2.0, "r²SCAN_eV": {"double_zeta": 3.329, "triple_zeta": 3.093, "quadruple_zeta": 3.051}, "triple_over_quadruple_in_%": 1.4}], "against_VASP": {"about": "How close VASP's PAW files can come. These are other runs than those above: r²SCAN without spin and with Fermi smearing of 0.3 eV, for the pair and its atoms, so that both codes treat spin and occupations alike. The values are free energies. VASP had its PBE-made files, a cubic box of 11 Å and the stated cutoff. Its error is against PySCF with all electrons, and includes those of its frozen cores, its overlapping spheres, its cutoff and its box, and that of PySCF's basis. The box's reached 3.5% in tests with Cs, at 3 eV. VASP's error is given as a percentage only where the all-electron repulsion is over 3 eV. A null is a run that didn't converge or finish, as VASP's may not where its spheres overlap far.", "values": [{"distance_Å": 0.9, "all_electrons_eV": 248.9, "VASP_eV": {"Ca_pv and Sb at 400 eV": 16.76, "Ca_sv and Sb at 400 eV": 91.72, "Ca_sv_GW and Sb_sv_GW at 900 eV": 283.1}, "error_in_%": {"Ca_pv and Sb at 400 eV": -93.3, "Ca_sv and Sb at 400 eV": -63.1, "Ca_sv_GW and Sb_sv_GW at 900 eV": 13.8}}, {"distance_Å": 1.0, "all_electrons_eV": 169.1, "VASP_eV": {"Ca_pv and Sb at 400 eV": 10.91, "Ca_sv and Sb at 400 eV": 67.1, "Ca_sv_GW and Sb_sv_GW at 900 eV": 184.3}, "error_in_%": {"Ca_pv and Sb at 400 eV": -93.5, "Ca_sv and Sb at 400 eV": -60.3, "Ca_sv_GW and Sb_sv_GW at 900 eV": 9.0}}, {"distance_Å": 1.1, "all_electrons_eV": 116.1, "VASP_eV": {"Ca_pv and Sb at 400 eV": 10.62, "Ca_sv and Sb at 400 eV": 53.4, "Ca_sv_GW and Sb_sv_GW at 900 eV": 120.4}, "error_in_%": {"Ca_pv and Sb at 400 eV": -90.8, "Ca_sv and Sb at 400 eV": -54.0, "Ca_sv_GW and Sb_sv_GW at 900 eV": 3.8}}, {"distance_Å": 1.2, "all_electrons_eV": 79.38, "VASP_eV": {"Ca_pv and Sb at 400 eV": 12.22, "Ca_sv and Sb at 400 eV": 45.49, "Ca_sv_GW and Sb_sv_GW at 900 eV": 79.67}, "error_in_%": {"Ca_pv and Sb at 400 eV": -84.6, "Ca_sv and Sb at 400 eV": -42.7, "Ca_sv_GW and Sb_sv_GW at 900 eV": 0.4}}, {"distance_Å": 1.3, "all_electrons_eV": 53.9, "VASP_eV": {"Ca_pv and Sb at 400 eV": 13.69, "Ca_sv and Sb at 400 eV": 38.61, "Ca_sv_GW and Sb_sv_GW at 900 eV": 53.52}, "error_in_%": {"Ca_pv and Sb at 400 eV": -74.6, "Ca_sv and Sb at 400 eV": -28.4, "Ca_sv_GW and Sb_sv_GW at 900 eV": -0.7}}, {"distance_Å": 1.4, "all_electrons_eV": 36.4, "VASP_eV": {"Ca_pv and Sb at 400 eV": 14.16, "Ca_sv and Sb at 400 eV": 30.87, "Ca_sv_GW and Sb_sv_GW at 900 eV": 36.13}, "error_in_%": {"Ca_pv and Sb at 400 eV": -61.1, "Ca_sv and Sb at 400 eV": -15.2, "Ca_sv_GW and Sb_sv_GW at 900 eV": -0.7}}, {"distance_Å": 1.5, "all_electrons_eV": 24.52, "VASP_eV": {"Ca_pv and Sb at 400 eV": 13.42, "Ca_sv and Sb at 400 eV": 23.07, "Ca_sv_GW and Sb_sv_GW at 900 eV": 24.35}, "error_in_%": {"Ca_pv and Sb at 400 eV": -45.3, "Ca_sv and Sb at 400 eV": -5.9, "Ca_sv_GW and Sb_sv_GW at 900 eV": -0.7}}, {"distance_Å": 1.6, "all_electrons_eV": 16.48, "VASP_eV": {"Ca_pv and Sb at 400 eV": 11.66, "Ca_sv and Sb at 400 eV": 16.43, "Ca_sv_GW and Sb_sv_GW at 900 eV": 16.36}, "error_in_%": {"Ca_pv and Sb at 400 eV": -29.3, "Ca_sv and Sb at 400 eV": -0.3, "Ca_sv_GW and Sb_sv_GW at 900 eV": -0.7}}, {"distance_Å": 1.8, "all_electrons_eV": 7.088, "VASP_eV": {"Ca_pv and Sb at 400 eV": 6.639, "Ca_sv and Sb at 400 eV": 7.36, "Ca_sv_GW and Sb_sv_GW at 900 eV": 7.034}, "error_in_%": {"Ca_pv and Sb at 400 eV": -6.3, "Ca_sv and Sb at 400 eV": 3.8, "Ca_sv_GW and Sb_sv_GW at 900 eV": -0.8}}, {"distance_Å": 2.0, "all_electrons_eV": 2.304, "VASP_eV": {"Ca_pv and Sb at 400 eV": 2.463, "Ca_sv and Sb at 400 eV": 2.412, "Ca_sv_GW and Sb_sv_GW at 900 eV": 2.282}}, {"distance_Å": 2.2, "all_electrons_eV": -0.254, "VASP_eV": {"Ca_pv and Sb at 400 eV": -0.076, "Ca_sv and Sb at 400 eV": -0.194, "Ca_sv_GW and Sb_sv_GW at 900 eV": -0.256}}]}, "notes_on_the_results": {"doubts": ["At 2.6 Å a coupled-cluster amplitude is over 0.25, so one determinant describes the pair poorly, and MP2 and CCSD(T) are less sure there."]}, "run_times": ["a free atom's levels in PySCF, in r²SCAN and then Hartree–Fock, to choose its frozen core, 2 runs (1 atoms): 3 to 17 s each on 16 vCPUs (AMD EPYC).", "all-electron runs of a free atom in PySCF: a search of its configurations in r²SCAN, and then LDA, PBE0, ωB97M-V, Hartree–Fock, MP2 and CCSD(T), 2 runs (1 atoms): 25 to 54 s each on 16 vCPUs (AMD EPYC).", "all-electron runs of the pair at each distance in PySCF: a search of its configurations in r²SCAN, and then LDA, PBE0, ωB97M-V, Hartree–Fock, MP2 and CCSD(T) (2 atoms): 3,080 s on 32 vCPUs (AMD EPYC).", "a search of the pair's configurations, in all-electron Hartree–Fock in PySCF (2 atoms): 2,033 s on 16 vCPUs (Intel Xeon).", "all-electron r²SCAN single points without spin in PySCF, of the pair and its atoms (2 atoms): 104 s on 16 vCPUs (AMD EPYC)."]}